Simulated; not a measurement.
{"formula": "Sr2CaPd4Bi3", "space_group": "P-4m2", "property": "Bader charges", "method": {"name": "r²SCAN+rVV10, with Bader's analysis of the density", "program": "our DFT code", "known_error": "In our tests on over 100 crystals, our DFT code's and VASP's mean charges of an element differed by 0.01 e in the median, and by about 0.3 e at most, in perchlorates, where our DFT code's match a calculation with all the electrons."}, "notes": ["Sites are numbered by element in the order of the structure's list, and are given only where an element's atoms differ by 0.05 e or more.", "A Bader charge is not an oxidation state: in a salt it's usually smaller, and in an alloy it also counts how the atoms share the space.", "Our own script averages the atoms' charges, and gives any maximum of the density on a bond between two like atoms of a non-metal or metalloid to those atoms.", "Electrons between the atoms, as in an electride, count as an atom's unless the density has a maximum there.", "The values leave out spin–orbit coupling."], "structure": {"cell": {"a": 4.707, "c": 11.372}, "sites": [["Sr", "2g", 0, 0.5, 0.276], ["Ca", "1a", 0, 0, 0], ["Pd", "1c", 0.5, 0.5, 0.5], ["Pd", "1d", 0, 0, 0.5], ["Pd", "2g", 0, 0.5, 0.8608], ["Bi", "1b", 0.5, 0.5, 0], ["Bi", "2g", 0, 0.5, 0.6261]], "relaxed_in": "r²SCAN+rVV10", "starting_structure": "a calculated one from the Alexandria database"}, "values": {"mean_charges_e": {"Sr": 1.41, "Ca": 1.32, "Pd": -0.81, "Bi": -0.29}, "charges_of_unlike_sites_e": {"Pd1": -0.6, "Pd2": -0.59, "Pd3": -1.04, "Bi1": -0.57, "Bi2": -0.16}, "mean_basin_volumes_Å3": {"Sr": 20.8, "Ca": 14.4, "Pd": 26.0, "Bi": 30.7}}, "ground_state": {"method": "r²SCAN+rVV10", "program": "our DFT code", "energy_above_hull_meV_per_atom": 57, "magnetic_order": "none"}, "run_times": {"this_property": ["Our DFT code, r²SCAN+rVV10 single point with Bader charges (10 atoms, 384 k-points): 49 s on 4 vCPUs (AMD EPYC)."]}}